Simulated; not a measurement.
{"fragment": "CH3C(O)2CHC(C)O", "formula": "C5H4O3", "face": "Ru(10-11)", "about": "Part of a network of reactions for the thermal atomic layer deposition of Ru on itself. The slab was cut from the crystal at rev-vdW-DF2's lattice (a = 2.711, c = 4.276 Å), and is 6.5 Å thick, with its lowest 50% of atoms held. In rev-vdW-DF2 its surface energy is 10% above that of the lowest face that was tried, (0001). In rev-vdW-DF2's tests of this slab with Cl, CO and an adatom, a finer k-mesh than the energies' moved an energy of adsorption by up to 0.02 eV (1.0%), a wider cell (where the site was the same) by 0.008 eV (0.4%), and more held layers by 0.09 eV (4.8%), where the percentages are of those energies' mean size.", "method": "Plane-wave PAW DFT. rev-vdW-DF2 made the structures and vibrations, from starts that learned potentials proposed, and r²SCAN+rVV10, optB88-vdW and RPBE are single points on those structures. optB88-vdW is close kin to rev-vdW-DF2, so their agreement shows little, and RPBE has no dispersion, so it binds large fragments too weakly. A star marks what is adsorbed. Each fragment is alone in its cell on a clean face, where a film that grows is crowded and rough. Energies are electronic, with no zero-point energy unless they say so. The slab is Ru56, with its lowest 28 atoms held, in a cell of 0.93 nm² by 25 Å, with a dipole correction. Its k-mesh is 2×2 shifted for structures and 3×3 for energies, which are extrapolated from a Gaussian smearing of 0.2 eV. Each energy had a search for lower electronic states. rev-vdW-DF2's also tested for a magnet, and the other methods have spin only where it found one. Free molecules and solids were relaxed in rev-vdW-DF2 too, in cells and meshes of their own, and each method has one cutoff for them and the slab. Atoms count as bonded within 1.22 times the sum of their covalent radii plus 0.1 Å, and hollows of different stacking aren't told apart. Wavenumbers are with the slab held still, so by the reduced mass the stretch of a bond to one of its atoms is too low, by up to about half where that atom is much the lighter.", "search": "The learned potential PET-MAD relaxed 112 starts, which were made by docking it at random sites. It then tried 96 changes to the lowest. Another learned potential relaxed 144 more starts. DFT relaxed 5 of the proposed structures.", "known_errors": ["Against 9 binding energies of H, O and small molecules on Ru, Rh and Ir, derived from measurements, the mean absolute error was 0.33 eV (29% of the mean size) in rev-vdW-DF2, 0.49 (43%) in r²SCAN+rVV10, 0.33 (29%) in optB88-vdW and 0.29 (25%) in RPBE. In rev-vdW-DF2, all of them were too strong. RPBE's error is mostly that of NH₃ and two alkanes, which it binds too weakly or not at all. In rev-vdW-DF2, 7 differences between them of over 0.2 eV (0.61 on average) were 25% off, and 100% had the right sign. So rev-vdW-DF2 missed our pass mark (0.2 eV and 25%, with differences under 50% off and 85% right in sign). Trends between faces are barely tested. No measured case had a halogen, a precursor or a large ligand, or was on Mo or a compound.", "A random 75 early fragments were searched again, about three times as hard and from another seed. In rev-vdW-DF2 that found a state over 0.1 eV lower (3% of a mean formation energy) in 6 of them, by at most 0.8 eV. The larger ones among them had had about 50 to 65 starts on PET-MAD, where later ones have 112."], "first_starts_that_became_something_else_on_PET-MAD": {"CH3C(O)CHC(C)O* + O*": 31, "cyclo[C(CH3)(O)CH(C(C)(O))O]*": 4, "CH3C(O)OCHC(C)O*": 4, "CH3C(O)CHC(O)CO*": 3, "others": 9}, "formation_energy_eV": {"reaction": "5 CH4(g) + 3 H2O(g) → CH3C(O)2CHC(C)O* + 11 H2(g)", "rev-vdW-DF2": 4.32, "r²SCAN+rVV10": 4.74, "optB88-vdW": 4.33, "RPBE": 7.29, "range": "2.97 eV, 57% of their mean size (0.42 eV without RPBE)", "signs": "agree"}, "in_rev-vdW-DF2": {"bonded": "C to 4 Ru; C to 1 Ru (×2); O to 2 Ru (×3)", "bonds_to_the_slab_Å": {"C1–Ru(s)": [2.07, 2.07, 2.18, 2.24], "C2–Ru(s)": [2.15], "O3–Ru(s)": [2.18, 2.36], "C4–Ru(s)": [2.21], "O11–Ru(s)": [2.07, 2.16], "O12–Ru(s)": [2.05, 2.16]}, "own_bonds_Å": {"C1–C2": 1.45, "C2–O3": 1.38, "C2–C4": 1.44, "C4–C6": 1.53, "C6–C7": 1.52, "C6–O11": 1.45, "C6–O12": 1.43}, "bader_charge_e": -2.01, "bader_charges_e": {"C1": -0.54, "C2": 0.48, "O3": -0.98, "C4": -0.13, "C6": 0.89, "C7": 0.04, "O11": -0.94, "O12": -0.95}, "work_function_eV": {"clean": 5.2, "with_it": 4.72}, "d_band_centre_of_the_bonded_atoms_when_clean_eV": -1.38, "largest_move_of_a_slab_atom_Å": 0.22, "wavenumbers_cm-1": "139 149 180 215 242 247 309 324 336 368 412 447 477 508 588 600 646 660 759 793 869 904 946 1037 1065 1104 1146 1254 1332 1349 1422 1428 2956 2996 3035 3039", "poses_and_their_eV_above_it_on_the_structures_mesh": [["C to 4 Ru; C to 1 Ru (×2); O to 2 Ru (×3)", 0.0], ["C to 3 Ru; C to 1 Ru (×2); O to 2 Ru (×3)", 0.35], ["C to 4 Ru; C to 2 Ru; O to 1 Ru (×3); C to 1 Ru", 0.38]], "structure_Å": "C1 0.00 0.00 0.84; C2 1.09 0.50 1.65; O3 2.17 -0.35 1.72; C4 1.22 1.91 1.89; H5 2.16 2.20 2.37; C6 0.09 2.90 2.22; C7 -0.04 3.15 3.71; H8 0.90 3.53 4.11; H9 -0.83 3.89 3.88; H10 -0.31 2.21 4.22; O11 0.34 4.16 1.55; O12 -1.20 2.54 1.70; Ru(s) 1.30 1.45 -0.27; Ru(s) 1.32 -1.38 -0.22; Ru(s) -1.40 1.32 0.06; Ru(s) -1.35 -1.36 0.05; Ru(s) 3.53 0.02 0.07; Ru(s) 1.31 4.12 -0.27; Ru(s) -1.37 4.10 0.22"}, "run_times": ["a search for a fragment's poses with the learned potential PET-MAD (68 atoms): 619 s on 16 vCPUs (Intel Xeon).", "relaxations with a learned potential, and not DFT (68 atoms): 17 s on one shared H100.", "rev-vdW-DF2 relaxation of a slab, 6 runs (56 to 68 atoms): 27 to 353 s each on 16 vCPUs (AMD EPYC, Intel Xeon).", "rev-vdW-DF2 single point on a slab, with a search for lower electronic states, 3 runs (56 to 68 atoms): 19 to 386 s each on 16 vCPUs (AMD EPYC).", "r²SCAN+rVV10 single point on a slab, with a search for lower electronic states, 2 runs (56 to 68 atoms): 107 to 192 s each on 16 vCPUs (AMD EPYC, Intel Xeon).", "optB88-vdW single point on a slab, with a search for lower electronic states, 2 runs (56 to 68 atoms): 68 to 75 s each on 16 vCPUs (Intel Xeon).", "RPBE single point on a slab, with a search for lower electronic states, 2 runs (56 to 68 atoms): 29 to 52 s each on 16 vCPUs (AMD EPYC, Intel Xeon).", "rev-vdW-DF2 force constants of an adsorbate by finite differences in the DFT code, 2 runs (68 atoms): 421 to 608 s each on 16 vCPUs (AMD EPYC, Intel Xeon)."]}